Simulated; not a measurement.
{"formula": "Sr2FeO3Br", "space_group": "P4/nmm", "property": "relaxed structure and formation energy", "method": {"name": "r²SCAN+U+rVV10 (U = 2.5 eV on Fe)", "program": "dft", "known_error": "On oxides and halides with a U in our tests, it missed measured formation enthalpies by 0.03 eV per atom and volumes by 2% on average. Its competing phases and elements may have used any of our builds. Put on one zero, their energies agreed within 0.13 meV per atom in nine of ten, but about one magnetic run in fifty ended in another state."}, "notes": ["The hull is built from a list of measured and predicted phases of these elements, in the same method. Most of those were relaxed by a learned potential and then loosely by DFT, which in a few left the potential's cell as it was.", "The energies of the metals with a U, and of O₂, F₂ and Cl₂, each have a shift that is fitted to measured formation enthalpies.", "A label such as Sr1 counts that element's sites, in the structure's order.", "Our list of phases has no other structure of this formula, so none was compared.", "Its gap is called direct or indirect in the zone of the magnetic cell, which is twice as large as the crystal's primitive cell and folds its bands.", "In our tests on oxides, the gap in r²SCAN with a U missed measured ones by 0.5 eV on average, and was about as often too wide as too narrow.", "r²SCAN+U+rVV10 can choose the wrong magnetic order, or give one to a crystal that really has none."], "structure": {"origin_choice": 2, "cell": {"a": 3.929, "c": 15.15}, "sites": [["Sr", "2c", 0.25, 0.25, 0.0905], ["Sr", "2c", 0.25, 0.25, 0.3234], ["Fe", "2c", 0.25, 0.25, 0.8048], ["O", "2c", 0.25, 0.25, 0.9299], ["O", "4f", 0.75, 0.25, 0.2168], ["Br", "2c", 0.25, 0.25, 0.5848]], "relaxed_in": "r²SCAN+U+rVV10 (U = 2.5 eV on Fe)", "before_relaxation": {"source": "a measured one from the Crystallography Open Database", "space_group": "P4/nmm", "origin_choice": 2, "cell": {"a": 3.931, "c": 15.152}, "sites": [["Sr", "2c", 0.25, 0.25, 0.091], ["Sr", "2c", 0.25, 0.25, 0.3252], ["Fe", "2c", 0.25, 0.25, 0.8043], ["O", "2c", 0.25, 0.25, 0.9293], ["O", "4f", 0.75, 0.25, 0.2177], ["Br", "2c", 0.25, 0.25, 0.5842]]}}, "values": {"formation_energy_eV_per_atom": -2.575, "energy_above_hull_meV_per_atom": 0, "band_gap_eV": 2.86, "gap_is_direct": false, "least_direct_gap_eV": 2.89, "density_g_per_cm3": 5.1, "volume_Å3_per_atom": 16.71, "magnetic_order": "antiferromagnetic", "kind_of_order_is_decided_in_this_method": true, "net_moment_μB_per_formula_unit": 0.0, "dimensions_of_bonding": 2, "is_polar": false, "nearest_neighbours_Å": {"Fe–O": 1.89, "Sr–O": 2.43, "Sr–Br": 3.11}, "neighbours": {"Sr1": "9 O (1 at 2.43, 4 at 2.74 and 4 at 2.80 Å)", "Sr2": "4 O at 2.54 Å, 5 Br (4 at 3.11 and 1 at 3.96 Å), 4 Fe at 3.39 Å and 5 Sr (1 at 3.53 and 4 at 3.93 Å)", "Fe": "5 O (1 at 1.89 and 4 at 1.99 Å), 4 Sr at 3.20 Å and 1 Br at 3.33 Å", "O1": "1 Fe at 1.89 Å and 5 Sr (1 at 2.43 and 4 at 2.80 Å)", "O2": "2 Fe at 1.99 Å (161° apart) and 4 Sr (2 at 2.54 and 2 at 2.74 Å)", "Br": "5 Sr (4 at 3.11 and 1 at 3.96 Å) and 1 Fe at 3.33 Å"}, "shortest_distances_of_other_pairs_Å": {"Fe–Fe": 3.93}, "lowest_mixture_of_other_formulas": [{"formula": "Sr3Fe2O6", "space_group": "I4/mmm", "share_of_atoms": 0.589, "formation_energy_eV_per_atom": -2.566, "structure_is_from": "the Materials Project"}, {"formula": "Sr3Fe2O5Br2", "space_group": "I4/mmm", "share_of_atoms": 0.214, "formation_energy_eV_per_atom": -2.462, "structure_is_from": "the Materials Project"}, {"formula": "Sr4OBr6", "space_group": "P6_3mc", "share_of_atoms": 0.196, "formation_energy_eV_per_atom": -2.602, "structure_is_from": "the Materials Project"}], "energy_above_that_mixture_meV_per_atom": -24}, "measured": ["Measured at an unlisted temperature: a = 3.931 Å and c = 15.152 Å (Hector et al., Journal of Materials Chemistry 11, 527, 2001; COD 7221295). The relaxed volume is 0.1% smaller. In the measured cell, the relaxed fractional coordinates put every atom within 0.03 Å of its measured place.", "Measured: volume 16.72 Å³/atom (diffraction)."], "notes_on_the_results": {"notes": ["DFT reaches this structure both by itself and after a learned potential has taken the relaxation's first steps. No distortion of lower symmetry was looked for, except any that an order of spins or orbitals brings, so the crystal may be unstable against one.", "Through its 9 O, Sr1 shares faces with 5 Sr and 4 Fe, edges with 4 Sr, and corners with 8 Sr and 1 Fe. Through its 4 O and 5 Br, Sr2 shares faces with 5 Sr and 4 Fe, edges with 4 Sr, and corners with 8 Sr and 1 Fe. Through its 5 O and 1 Br, Fe shares faces with 8 Sr, and corners with 2 Sr and 4 Fe (Fe–O–Fe 161°).", "The strongest bonds, judged by their lengths, form layers, and the shortest contact between those is Br–Br at 3.78 Å.", "The formation energy is relative to fcc Sr (ferromagnetic in r²SCAN+rVV10, unlike the real metal; the moments lower that metal by about 8 meV per Sr atom), Fe's fitted energy, O₂'s fitted energy and solid Br₂.", "Occupations of the d shells' natural orbitals, out of 1 for each spin, with U = 2.5 eV on Fe: Fe, majority 1.00 × 3, 0.99, 0.98 and minority 0.28, 0.25, 0.14 × 2, 0.11."]}, "run_times": {"relaxation_and_ground_state": ["r²SCAN+U+rVV10 single point, 6 runs (14 atoms, spin-polarised): from 12 s (36 k-points) to 19 s (72 k-points, light settings) on 4 vCPUs (AMD EPYC), summing to 93 s.", "r²SCAN+U+rVV10 single point, 6 runs (spin-polarised): from 10 s (28 atoms, 36 k-points, light settings) to 15 s (14 atoms, 256 k-points) on 16 vCPUs (AMD EPYC), summing to 76 s.", "r²SCAN+U+rVV10 relaxation, 5 runs (spin-polarised): from 9 s (14 atoms, 36 k-points, 3 steps) to 47 s (28 atoms, 100 k-points, 2 steps) on 16 vCPUs, summing to 1.8 min.", "r²SCAN+U+rVV10 single point (14 atoms, 72 k-points, light settings): 13 s on 4 vCPUs (AMD EPYC).", "r²SCAN+U+rVV10 single point with band energies, 2 runs (28 atoms, 100 k-points, spin-polarised): 21 s (bands at 12 k-points) and 39 s (bands at 39 k-points) on 16 vCPUs (AMD EPYC).", "Together these used 72 vCPU-minutes."]}}